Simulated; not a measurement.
{"formula": "Ag2HfS3", "space_group": "Cmce", "property": "lattice thermal conductivity", "of": {"temperature_K": 600}, "method": {"name": "the phonons' Boltzmann equation with three-phonon, four-phonon and isotope scattering, and wave-like tunnelling between branches, on forces from r²SCAN", "program": "The DFT code, phono3py 4.13 and FourPhonon 1.3, with our own scripts for the force constants", "known_error": "In our tests near 300 K, some in PBEsol, crystals that were too anharmonic for this method or had imaginary modes came out at 0.3 to 4 times the measured value."}, "notes": ["An element's sites are numbered in the order in which the structure lists them.", "Wavevectors q are in the reciprocal axes of the conventional cell.", "The values leave out spin–orbit coupling.", "The remaining notes are on the crystal's structure and ground state.", "r²SCAN puts Cu's and Ag's filled d levels too high, so such a compound's gap is typically 0.6 to 1.1 eV too narrow, and can close."], "caution": "Some of these results are doubtful; see the notes after them.", "values": {"conductivity_W_per_m_K": null}, "structure": {"cell": {"a": 11.469, "b": 6.66, "c": 12.773}, "sites": [["Ag", "8e", 0.25, 0.1003, 0.25], ["Ag", "8f", 0, 0.0245, 0.1842], ["Hf", "8d", 0.337, 0, 0], ["S", "8f", 0, 0.1137, 0.623], ["S", "16g", 0.174, 0.1727, 0.8962]], "relaxed_in": "r²SCAN", "starting_structure": "a measured one from the Crystallography Open Database"}, "ground_state": {"method": "r²SCAN", "program": "dft", "energy_above_hull_meV_per_atom": 7, "magnetic_order": "none"}, "notes_on_the_results": {"notes": ["The conductivity isn't settled, since in displacements as large as thermal motion's at 600 K the cubic forces are 33.7% of the harmonic ones, and we trust force constants of the lattice at rest only up to 30%. The fitted force constants give no imaginary phonon.", "Its phonons' widths are on average 25.1% of their frequencies, counting none as over 100%, where we trust this perturbation theory only up to 8%. Without four-phonon scattering, whose calculated rates are unsure once they are so high, the mean width would be 14.3%. The solution itself came to 0.41 W/(m K), as a mean over directions. That and the figures below may be far off, and count as no values. In our tests, crystals that were too anharmonic mostly came out at 0.4 to 0.9 times their measured conductivities, but CuI at 4 times. The force constants were fitted to the forces in 58 randomly displaced supercells, with Born charges found by perturbation theory with r²SCAN.", "By direction, the solution came to 0.39 W/(m K) along a, 0.46 along b and 0.36 along c.", "The heat capacity is 2.00 MJ/(m³ K). In displacements as large as classical thermal motion's, the cubic forces are 34% of the harmonic ones. The strongest bonds set that figure, which says little of a loosely held atom. Over all the modes, most of which carry little heat, the phonons' widths are on average 25.1% of their frequencies, and would be 14.3% without four-phonon scattering. Four-phonon collisions make 45% of the scattering of those that carry the heat.", "Half of the heat is carried by phonons below 38 cm⁻¹, and nine tenths below 243, in a spectrum that reaches 346 and whose widest gap runs from 132 to 158. Half is carried by free paths of over 0.55 nm, in modes that hold 1.7% of the heat capacity. Half is carried by phonons that are faster than 1.3 km/s, and half by those that live longer than 0.47 ps. These medians follow whichever modes still carry the heat, so more scattering can raise them.", "By frequency, in steps of 50 cm⁻¹ from zero, the shares of the heat are 58, 17, 3, 6, 6 and 6%, with 3% above 300. By branch, counted from the lowest at each wavevector, the first 6 carry 10, 22, 5, 7, 3 and 2%, and the other 66 together 51%.", "These are the 8 modes with the largest shares of the heat on this mesh of 210 wavevectors, each with its number of equivalent wavevectors, its frequency, speed and lifetime, and their joint share: branch 2 at q = (0, 1/7, 0), ×2, 15 cm⁻¹, 1.9 km/s, 11 ps, 6.4%; branch 2 at q = (1/5, 0, 0), ×2, 12 cm⁻¹, 2.0 km/s, 9.3 ps, 4.2%; branch 2 at q = (1/5, 1/7, 0), ×4, 19 cm⁻¹, 1.9 km/s, 3.9 ps, 3.5%; branch 4 at q = (1/5, 0, 0), ×2, 24 cm⁻¹, 3.9 km/s, 1.8 ps, 3.2%; branch 2 at q = (0, 1/7, 1/3), ×4, 20 cm⁻¹, 1.6 km/s, 3.3 ps, 2.6%; branch 4 at q = (0, 1/7, 0), ×2, 31 cm⁻¹, 3.9 km/s, 1.0 ps, 2.5%; branch 1 at q = (1/5, 1/7, 0), ×4, 15 cm⁻¹, 1.7 km/s, 2.9 ps, 2.1%; branch 7 at q = (0, 0, 1/3), ×2, 34 cm⁻¹, 3.6 km/s, 0.64 ps, 1.7%. The modes nearest Γ also stand for the longer waves that the mesh misses, so their shares, and those of the lowest frequencies, depend on the mesh. The four-phonon rates are sampled at random, so the lifetime and share of a mode that is scattered mostly that way can be far off.", "It would be 30% higher without four-phonon scattering, the same with one isotope of each element, and the same by relaxation times. Tunnelling between modes gives 77% of it, or 0.31 W/(m K), which is left out of the shares of the heat above. Our own correction for the longest sound waves, which phono3py's mesh samples poorly, gives 3% of the conductivity. In grains of 100 nm, whose walls scatter every phonon, it is 0.40 W/(m K), or 98% as much. That includes 0.31 W/(m K) of tunnelling, which was calculated again with the walls' scattering added to the modes' widths. Of the heat in those grains, tunnelling aside, half is carried below 38 cm⁻¹ and nine tenths below 245, and the lowest three branches carry 35%. With tunnelling, the conductivity within such a grain is 0.39 W/(m K) along a, 0.46 along b and 0.36 along c. Tunnelling isn't calculated again for the mean values without four-phonon scattering and with one isotope of each element, but is held at 0.31 W/(m K).", "By the fitted force constants, the lowest optical mode at Γ is 12 cm⁻¹, with 80% of its kinetic energy on Ag (74% on Ag1) and 15% on S (15% on S2); and the lowest mode of the waves that double the cell, at q = (0, 0, 1/2), is 16 cm⁻¹, moving the atoms mostly along b, with 41% of its kinetic energy on Ag (24% on Ag2 and 18% on Ag1), 39% on Hf and 19% on S (13% on S2). Under 40 cm⁻¹ the fit can be off by tens of cm⁻¹, and can hide a weak instability. A mode can be low because its atoms are heavy, so these shares needn't show which atom is held most loosely.", "At 600 K its phonons are strongly damped. Heat then also shifts their frequencies, which is left out, and can change the value by a third or more.", "In its harmonic spectrum, by frozen waves, a mode at Γ or on the zone's boundary is too soft, beside the calculation's noise, to be sure of its frequency or that it's real."]}, "run_times": {"this_property": ["Drawing of randomly displaced supercells: 2 s on 4 vCPUs (AMD EPYC).", "r²SCAN single point, 62 runs: from 18 s (72 atoms, 6 k-points) to 73 s (120 atoms, 2×2×2 k-mesh) on 16 vCPUs, summing to 39 min.", "r²SCAN DFPT permittivity and Born charges with their ground state (24 atoms, 32 k-points, further k-points of its own for the field's response): 69 s on 16 vCPUs (AMD EPYC).", "phono3py and FourPhonon, phonon Boltzmann transport with three-phonon scattering and randomly sampled four-phonon processes, after a fit of force constants to given forces (24 atoms, 210 three-phonon q-points): 7.5 min on 16 vCPUs (AMD EPYC).", "Together these used 13 vCPU-hours."]}}